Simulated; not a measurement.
{"formula": "CaLaCuS3", "space_group": "Pnma", "property": "orbital make-up of the electronic states", "method": {"name": "r²SCAN, with Löwdin's projections of the states", "program": "our DFT code", "known_error": "In our tests on 61 crystals, our DFT code and VASP agreed within 0.05 eV on a centre and 1 point on a share nine times in ten, but another choice of orbitals often changes a share by 10 to 60% of itself, and typically moves a centre by 0.1 eV, or by 0.3 for an early metal's d and 0.7 for a metal's p."}, "notes": ["Our DFT code projects the states on free atoms' orbitals, made orthogonal by Löwdin's method, and our own script averages over energy, so counts and shares are approximate.", "A shell's centre is the mean energy of the middle 80% of its filled states, over all its element's atoms, and its marks are the means around their 10% and 90% points. Its count includes its share of the bonds, so a formally empty shell has one too.", "Energies are from the valence-band top, and states are counted down to −12 eV, or −17 for La 5d and S 3p. A shell may have gaps between its marks, so its centre is a mean and needn't be a level. Weight in a distant band can pull a mark far out, and the centre too.", "The shares of the highest filled and the lowest empty state are means over any states that are degenerate with them. Those within 0.3 eV can differ, since a flatter band nearby can outweigh that state.", "The rest of the states lies in shells that aren't named, such as most elements' outer s, or in no orbital, as between the atoms. Most metals' empty p shells aren't projected on, so their neighbours' counts and shares take in part of that weight.", "The empty d shell of Ca is projected on for the shares, and not for the counts.", "The d shells of Ca and La are wide enough to take in part of the neighbours' states, so their weight in the filled states can be too high.", "The f shell of La is empty in the free atom, so its count is mixed in from other states, and its weight in the filled states depends much on the projection.", "r²SCAN puts the empty f levels of La too low, so their share of the lowest empty states can be too high.", "The remaining notes are on the crystal's structure and ground state.", "r²SCAN puts Cu's and Ag's filled d levels too high, so such a compound's gap is typically 0.6 to 1.1 eV too narrow, and can close."], "structure": {"cell": {"a": 11.117, "b": 4.007, "c": 11.462}, "sites": [["Ca", "4c", 0.1759, 0.25, 0.0106], ["La", "4c", 0.0128, 0.25, 0.6831], ["Cu", "4c", 0.2543, 0.25, 0.287], ["S", "4c", 0.1202, 0.25, 0.4421], ["S", "4c", 0.2807, 0.25, 0.6883], ["S", "4c", 0.4446, 0.25, 0.3673]], "relaxed_in": "r²SCAN", "starting_structure": "a calculated one from the Open Quantum Materials Database"}, "values": {"filled_shells": {"La 5d": {"electrons_per_atom": 1.8, "centre_eV": null, "lower_mark_eV": null, "upper_mark_eV": -1.3}, "La 4f": {"electrons_per_atom": 0.2, "centre_eV": -1.84, "lower_mark_eV": -3.8, "upper_mark_eV": -0.5}, "Cu 3d": {"electrons_per_atom": 9.7, "centre_eV": -2.04, "lower_mark_eV": -3.7, "upper_mark_eV": -0.7}, "S 3p": {"electrons_per_atom": 5.0, "centre_eV": -3.03, "lower_mark_eV": -4.7, "upper_mark_eV": -0.9}}, "shares_within_0.3_eV_of_the_valence_band_top_percent": {"S 3p": 53, "Cu 3d": 36, "La 4f": 3, "Ca 3d": 2, "La 5d": 2, "the rest": 3}, "shares_within_0.3_eV_of_the_conduction_band_bottom_percent": {"La 5d": 53, "Ca 3d": 20, "S 3p": 10, "La 4f": 5, "Cu 3d": 4, "the rest": 7}, "shares_of_the_highest_filled_state_percent": {"S 3p": 60, "Cu 3d": 33, "Ca 3d": 2, "La 4f": 2, "the rest": 3}, "shares_of_the_lowest_empty_state_percent": {"La 5d": 49, "Ca 3d": 25, "S 3p": 11, "Cu 3d": 7, "La 4f": 2, "the rest": 6}}, "ground_state": {"method": "r²SCAN", "program": "our DFT code", "energy_above_hull_meV_per_atom": 25, "magnetic_order": "none"}, "notes_on_the_results": {"notes": ["Part of La 5d lies far down, among the s bands, which pull its lower mark down to −12.6 eV, and can pull its centre too, which comes out at −4.20 eV, so neither is given as a value."]}, "run_times": {"this_property": ["Our DFT code, r²SCAN single point with density of states, 2 runs (24 atoms, 54 k-points, 350-point k-mesh for the density of states): 47 to 57 s each on 16 vCPUs (AMD EPYC).", "Of these, the runs added for the analysis of the shells (methods run: r²SCAN) used 13 vCPU-minutes.", "Of these, the runs added for the analysis of the band edges (methods run: r²SCAN) used 15 vCPU-minutes.", "A calculation may also rest on runs that weren't added for it."]}}